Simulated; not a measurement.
{"formula": "Nb2RuAu", "space_group": "I4/mmm", "property": "Mössbauer parameters", "of": {"nucleus": "99Ru"}, "method": {"name": "r²SCAN", "program": "dft", "known_error": "In our tests its isomer shifts missed 11 measured ones by 0.06 mm/s on average, of a range of 1.9."}, "notes": ["The parameters are for atoms at rest. Velocities are for the γ ray of 89.4 keV. The coupling is eQVzz, for the excited level's tabulated quadrupole moment Q of +231 mb (Stone, IAEA, INDC(NDS)-0833, 2021).", "The isomer shift is against Ru metal, from the density at the nucleus by a straight line that is fitted to the measured shifts of 11 sites. Four of those are complex ions, which we calculated in salts of our own choice. We haven't compared this nucleus's calculated couplings with measured ones.", "Spin–orbit coupling is left out, which can move the gradients at and beside Au. In our tests it moved some heavy elements' by next to nothing, and Bi's in Bi₂Se₃ by over half."], "values": {"sites": {"Ru": {"isomer_shift_mm_per_s": -0.13, "quadrupole_coupling_mm_per_s": -0.12, "Vzz_1e21_V_per_m2": -1.59, "asymmetry": 0, "Vzz_axis": "along c"}}}, "structure": {"cell": {"a": 4.037, "c": 8.017}, "sites": [["Nb", "4d", 0, 0.5, 0.25], ["Ru", "2a", 0, 0, 0], ["Au", "2b", 0, 0, 0.5]], "relaxed_in": "r²SCAN", "starting_structure": "a calculated one from the Alexandria database"}, "ground_state": {"method": "r²SCAN", "program": "dft", "energy_above_hull_meV_per_atom": 48, "magnetic_order": "none"}, "notes_on_the_results": {"notes": ["By Löwdin's projections, Ru's d orbitals hold 7.36 electrons, and dxy + dx²−y² − (dxz + dyz)/2 − dz² is +0.06, with z along the axis of Vzz. These counts move charge from anions to cations, so they compare only between sites with like neighbours, and to about 0.03 electron. A positive imbalance makes Vzz more positive, but uneven p orbitals, which aren't counted, often outweigh it."]}, "run_times": {"this_property": ["r²SCAN single point with electric field gradients (4 atoms, 16,000 k-points): 13 s on 16 vCPUs (AMD EPYC).", "r²SCAN single point with electric field gradients (4 atoms, 6,400 k-points): 23 s on 4 vCPUs (AMD EPYC).", "r²SCAN single point (4 atoms, 3,456 k-points): 20 s on 4 vCPUs (AMD EPYC).", "Together these used 6.3 vCPU-minutes."]}}